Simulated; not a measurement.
{"formula": "Cs3NaTh2Te6", "space_group": "C2/m", "property": "relaxed structure and formation energy", "method": {"name": "r²SCAN+rVV10", "program": "our DFT code"}, "notes": ["A learned potential took the relaxation's first steps, and DFT finished it. No distortion of lower symmetry was looked for, except any that an order of spins or orbitals brings, so the crystal may be unstable against one.", "The values with spin–orbit coupling rest on a further run, with no atom moved. All the others leave it out. In our tests on ThN and ThTe, the coupling raised the formation energy by 0.01 eV per atom in our DFT code, but by 0.06 and 0.03 in VASP.", "The hull is built from a list of measured and predicted phases of these elements, in the same method. Most of those were relaxed by a learned potential and then loosely by DFT, which in a few left the potential's cell as it was.", "In our tests the cohesive energies of Th to Cm missed by up to 1 eV per atom.", "A label such as Cs1 counts that element's sites, in the structure's order.", "The formation energy is relative to bcc Cs, bcc Na, fcc Th and trigonal Te.", "Our list of phases has no other structure of this formula, so none was compared.", "Thorium has no stable isotope, so this crystal is radioactive.", "The gap in r²SCAN+rVV10 is typically 20 to 30% too narrow, by our tests."], "values": {"formation_energy_eV_per_atom": -1.423, "energy_above_hull_meV_per_atom": 15, "cohesive_energy_eV_per_atom": 4.02, "band_gap_eV": 1.43, "gap_is_direct": false, "least_direct_gap_eV": 1.53, "density_g_per_cm3": 5.47, "volume_Å3_per_atom": 41.77, "magnetic_order": "none", "formation_energy_with_spin_orbit_eV_per_atom": -1.42, "band_gap_with_spin_orbit_eV": 1.34, "least_direct_gap_with_spin_orbit_eV": 1.35, "dimensions_of_bonding": 3, "is_polar": false, "nearest_neighbours_Å": {"Th–Te": 2.97, "Na–Te": 3.27, "Cs–Te": 3.75}, "neighbours": {"Cs1 and Cs2": "6 Te at 3.75 to 3.88 Å", "Na": "6 Te (4 at 3.27 and 2 at 3.49 Å) [NaTe₆ octahedron, angles 83 to 97°]", "Th": "6 Te at 2.97 to 3.28 Å [ThTe₆ octahedron, uneven bonds, angles 82 to 96°]", "Te1": "2 Th at 3.13 Å (96° apart), 1 Na at 3.49 Å and 3 Cs (1 at 3.79 and 2 at 3.80 Å)", "Te2": "3 Th (2 at 3.22 and 1 at 3.28 Å) and 3 Cs at 3.88 Å", "Te3": "1 Th at 2.97 Å, 2 Na at 3.27 Å and 3 Cs at 3.75 Å"}, "lowest_mixture_of_other_formulas": [{"formula": "Cs2ThTe3", "space_group": "C2/m", "share_of_atoms": 0.75, "formation_energy_eV_per_atom": -1.466, "structure_is_from": "Alexandria"}, {"formula": "Na2ThTe3", "space_group": "C2/m", "share_of_atoms": 0.25, "formation_energy_eV_per_atom": -1.354, "structure_is_from": "Alexandria"}], "energy_above_that_mixture_meV_per_atom": 15}, "structure": {"cell": {"a": 22.308, "b": 4.659, "c": 10.319, "beta": 110.8}, "sites": [["Cs", "2a", 0, 0, 0], ["Cs", "4i", 0.3443, 0, 0.6754], ["Na", "2c", 0, 0, 0.5], ["Th", "4i", 0.3378, 0, 0.1784], ["Te", "4i", 0.1672, 0, 0.6229], ["Te", "4i", 0.1807, 0, 0.0475], ["Te", "4i", 0.48, 0, 0.2665]], "relaxed_in": "r²SCAN+rVV10", "before_relaxation": {"source": "a calculated one from the Alexandria database", "space_group": "C2/m", "cell": {"a": 22.515, "b": 4.701, "c": 10.472, "beta": 109.86}, "sites": [["Cs", "2a", 0, 0, 0], ["Cs", "4i", 0.3443, 0, 0.6696], ["Na", "2c", 0, 0, 0.5], ["Th", "4i", 0.3368, 0, 0.1748], ["Te", "4i", 0.1691, 0, 0.6306], ["Te", "4i", 0.1813, 0, 0.0468], ["Te", "4i", 0.4781, 0, 0.2641]]}}, "notes_on_the_results": {"notes": ["Through its 6 Te, Na shares edges with 2 Na and 4 Th. Through its 6 Te, Th shares edges with 2 Na and 4 Th. That count leaves out Cs.", "No moments survive from a start with parallel spins.", "The band gap is indirect, from the zone-boundary point k = (0, 0, 0.5) to the zone-boundary point k = (1, 0, 0). The least direct gap lies at a point near k = (0.72, 0, 0.08). Here k is in the reciprocal axes of the conventional cell."], "on_the_method": {"known_error": "On compounds with a large volume per atom in our tests, it missed measured formation enthalpies by 0.06 eV per atom and volumes by 1.7% on average. Its competing phases and elements may have used any of our builds. Put on one zero, their energies agreed within 0.13 meV per atom in nine of ten, but about one magnetic run in fifty ended in another state."}}, "run_times": {"relaxation_and_ground_state": ["The learned potential PET-MAD, first guess at the structure, which DFT may not use (12 atoms): 10 s on 4 vCPUs (AMD EPYC).", "Our DFT code, r²SCAN+rVV10 single point, 2 runs (12 atoms): 17 s (15 k-points) and 33 s (20 k-points, spin-polarised) on 4 vCPUs (Intel Xeon).", "Our DFT code, r²SCAN+rVV10 relaxation, 2 runs (12 atoms): 14 s (20 k-points, 7 steps) and 17 s (80 k-points, 2 steps) on 16 vCPUs (Intel Xeon).", "Our DFT code, r²SCAN+rVV10 single point with band energies, 3 runs (12 atoms, 20 k-points): from 11 s (bands at 22 k-points) to 15 s (bands at 34 k-points) on 16 vCPUs (Intel Xeon), summing to 41 s.", "Our DFT code, r²SCAN+rVV10+SOC single point with band energies (12 atoms, 15 k-points, bands at 12 k-points): 15 s on 16 vCPUs (AMD EPYC).", "Together these used 27 vCPU-minutes."]}}